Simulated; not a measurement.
{"material": "amorphous P₂Si₂O₉ on GaN", "family": "amorphous insulators on GaN and silicon carbide", "design": {"channel": "GaN", "host": "P", "guest": "Si", "share": 0.5, "nitrogen": 0}, "what": "one periodic stack of amorphous P₂Si₂O₉ and GaN(0001), with two interfaces", "formula": "Ga120H18N120O90P18Si18", "method": "Quenched from the melt with the learned potential PET-MAD, and partly relaxed in r²SCAN with the channel's inner planes held. The barriers use this stack's line-up, HSE06 edges for the channel, and dielectric-dependent PBE0 edges for the vibrating glass. The channel is two mirrored halves, whose backs are capped with hydrogen and face each other across a gap.", "check_against_measurements": {"summary": "Barriers for holes were compared with 18 photoemission values from three groups, mostly of simple oxides on GaN. A change of insulator within one group's values was 0.63 eV off, against 1.03 eV for predicting no change, but among the metal oxides alone it was hardly better than predicting no change. Barriers for electrons failed the same check (1.6 eV off, no better than no change), and oxynitrides, the interface's own dipole and the other properties are unchecked.", "properties": {"barrier for holes": {"bar": "missed, with an error in a change of 0.63 eV, where 0.5 was allowed and predicting no change gives 1.03", "least_change_taken_as_resolved": "0.65 eV"}}, "failed": {"barrier for electrons": "an error in a change of 1.63 eV, against a bar of 0.50 and 1.60 for predicting no change"}}, "known_limit": "Against 12 measured cases on GaN and SiC, ten of this method's conduction edges were within about 0.8 eV, as often high as low. MgO's was about 3 eV too low, and that of an oxide of Al and Ti 1.5 eV too high. So a change in the barrier for electrons between insulators was no better than predicting none.", "caveats": ["By our own rule, a cell is partly crystallised if its cations' strongest Bragg peak is over half a perfect crystal's. Glassy ones have 0.15 to 0.4 of it, and some lie between.", "The hybrid's gaps of these glasses can miss those of real films by about 2 eV either way. Silica's is 9.9 eV against a measured 8.9 (Afanas'ev and Stesmans, 2000), and MgO's barriers on GaN are 2.3 eV for holes and 0.1 for electrons, against a measured 1.2 and 2.8 (Supardan and colleagues, 2019)."], "against_photoemission": "This very pair wasn't compared. In the check's SiO₂ on GaN, the barrier for holes is within 0.1 eV of the median of 2 series of measurements (whose values span 1.2 eV). This design may miss by another amount.", "quench_ps": 13.8, "partly_crystallised": false, "strongest_bragg_peak_of_the_cations": 0.239, "barriers_ev": {"electrons": 4.427, "holes": 1.62}, "r2scan_gap_at_one_k_point_ev": 0.121, "largest_force_left_ev_angstrom": 0.127, "structure_from_learned_potential": {"lattice_angstrom": [[9.567, 5.524, 0.0], [-9.567, 5.524, 0.0], [0.0, 0.0, 49.691]], "sites_fractional": [["Ga", 0.9939, 0.4938, 0.5631], ["Ga", 0.1699, 0.8347, 0.5584], ["Ga", 0.0002, 0.0017, 0.5651], ["Ga", 0.1753, 0.3421, 0.5643], ["Ga", 0.332, 0.667, 0.5631], ["Ga", 0.3318, 0.1598, 0.5636], ["Ga", 0.5063, 0.4993, 0.5665], ["Ga", 0.6603, 0.8254, 0.5651], ["Ga", 0.5092, 0.0011, 0.5627], ["Ga", 0.658, 0.3261, 0.5653], ["Ga", 0.8337, 0.6661, 0.5651], ["Ga", 0.8461, 0.1693, 0.5655], ["N", 0.1598, 0.6632, 0.5506], ["N", 0.3408, 0.9977, 0.5501], ["N", 0.1665, 0.1679, 0.5524], ["N", 0.3449, 0.5064, 0.5511], ["N", 0.4992, 0.8315, 0.5508], ["N", 0.4936, 0.3287, 0.551], ["N", 0.6703, 0.6652, 0.5519], ["N", 0.8293, 0.9943, 0.5526], ["N", 0.6773, 0.1696, 0.5524], ["N", 0.8257, 0.497, 0.5522], ["N", 0.0016, 0.8349, 0.5524], ["N", 0.0059, 0.3344, 0.5506], ["Ga", 0.1659, 0.6648, 0.5113], ["Ga", 0.3358, 0.0012, 0.511], ["Ga", 0.1666, 0.1674, 0.5127], ["Ga", 0.3358, 0.5006, 0.5124], ["Ga", 0.5002, 0.8327, 0.512], ["Ga", 0.4993, 0.3337, 0.5123], ["Ga", 0.6663, 0.6659, 0.5127], ["Ga", 0.8319, 0.999, 0.513], ["Ga", 0.6694, 0.1682, 0.5127], ["Ga", 0.8315, 0.4995, 0.5127], ["Ga", 0.9983, 0.8334, 0.512], ["Ga", 0.0007, 0.3328, 0.512], ["N", 0.0, 0.5, 0.4995], ["N", 0.1667, 0.8333, 0.4995], ["N", 0.0, 0.0, 0.4995], ["N", 0.1667, 0.3333, 0.4995], ["N", 0.3333, 0.6667, 0.4995], ["N", 0.3333, 0.1667, 0.4995], ["N", 0.5, 0.5, 0.4995], ["N", 0.6667, 0.8333, 0.4995], ["N", 0.5, 0.0, 0.4995], ["N", 0.6667, 0.3333, 0.4995], ["N", 0.8333, 0.6667, 0.4995], ["N", 0.8333, 0.1667, 0.4995], ["Ga", 0.0, 0.5, 0.4601], ["Ga", 0.1667, 0.8333, 0.4601], ["Ga", 0.0, 0.0, 0.4601], ["Ga", 0.1667, 0.3333, 0.4601], ["Ga", 0.3333, 0.6667, 0.4601], ["Ga", 0.3333, 0.1667, 0.4601], ["Ga", 0.5, 0.5, 0.4601], ["Ga", 0.6667, 0.8333, 0.4601], ["Ga", 0.5, 0.0, 0.4601], ["Ga", 0.6667, 0.3333, 0.4601], ["Ga", 0.8333, 0.6667, 0.4601], ["Ga", 0.8333, 0.1667, 0.4601], ["N", 0.1667, 0.6667, 0.4472], ["N", 0.3333, 1.0, 0.4472], ["N", 0.1667, 0.1667, 0.4472], ["N", 0.3333, 0.5, 0.4472], ["N", 0.5, 0.8333, 0.4472], ["N", 0.5, 0.3333, 0.4472], ["N", 0.6667, 0.6667, 0.4472], ["N", 0.8333, 1.0, 0.4472], ["N", 0.6667, 0.1667, 0.4472], ["N", 0.8333, 0.5, 0.4472], ["N", 0.0, 0.8333, 0.4472], ["N", 1.0, 0.3333, 0.4472], ["Ga", 0.1667, 0.6667, 0.4078], ["Ga", 0.3333, 1.0, 0.4078], ["Ga", 0.1667, 0.1667, 0.4078], ["Ga", 0.3333, 0.5, 0.4078], ["Ga", 0.5, 0.8333, 0.4078], ["Ga", 0.5, 0.3333, 0.4078], ["Ga", 0.6667, 0.6667, 0.4078], ["Ga", 0.8333, 1.0, 0.4078], ["Ga", 0.6667, 0.1667, 0.4078], ["Ga", 0.8333, 0.5, 0.4078], ["Ga", 0.0, 0.8333, 0.4078], ["Ga", 1.0, 0.3333, 0.4078], ["N", 0.0, 0.5, 0.395], ["N", 0.1667, 0.8333, 0.395], ["N", 0.0, 0.0, 0.395], ["N", 0.1667, 0.3333, 0.395], ["N", 0.3333, 0.6667, 0.395], ["N", 0.3333, 0.1667, 0.395], ["N", 0.5, 0.5, 0.395], ["N", 0.6667, 0.8333, 0.395], ["N", 0.5, 0.0, 0.395], ["N", 0.6667, 0.3333, 0.395], ["N", 0.8333, 0.6667, 0.395], ["N", 0.8333, 0.1667, 0.395], ["Ga", 0.0, 0.5, 0.3556], ["Ga", 0.1667, 0.8333, 0.3556], ["Ga", 0.0, 0.0, 0.3556], ["Ga", 0.1667, 0.3333, 0.3556], ["Ga", 0.3333, 0.6667, 0.3556], ["Ga", 0.3333, 0.1667, 0.3556], ["Ga", 0.5, 0.5, 0.3556], ["Ga", 0.6667, 0.8333, 0.3556], ["Ga", 0.5, 0.0, 0.3556], ["Ga", 0.6667, 0.3333, 0.3556], ["Ga", 0.8333, 0.6667, 0.3556], ["Ga", 0.8333, 0.1667, 0.3556], ["N", 0.1667, 0.6667, 0.3427], ["N", 0.3333, 1.0, 0.3427], ["N", 0.1667, 0.1667, 0.3427], ["N", 0.3333, 0.5, 0.3427], ["N", 0.5, 0.8333, 0.3427], ["N", 0.5, 0.3333, 0.3427], ["N", 0.6667, 0.6667, 0.3427], ["N", 0.8333, 1.0, 0.3427], ["N", 0.6667, 0.1667, 0.3427], ["N", 0.8333, 0.5, 0.3427], ["N", 0.0, 0.8333, 0.3427], ["N", 1.0, 0.3333, 0.3427], ["H", 0.3333, 1.0, 0.3222], ["H", 0.1667, 0.1667, 0.3222], ["H", 0.3333, 0.5, 0.3222], ["H", 0.5, 0.8333, 0.3222], ["H", 0.6667, 0.6667, 0.3222], ["H", 0.6667, 0.1667, 0.3222], ["H", 0.8333, 0.5, 0.3222], ["H", 0.0, 0.8333, 0.3222], ["H", 1.0, 0.3333, 0.3222], ["Ga", 0.0019, 0.4997, 0.0021], ["Ga", 0.1721, 0.8401, 0.9991], ["Ga", 0.9985, 0.9977, 0.0011], ["Ga", 0.1675, 0.3311, 0.0003], ["Ga", 0.3345, 0.6649, 0.9997], ["Ga", 0.3375, 0.1653, 0.0022], ["Ga", 0.4966, 0.4947, 0.0012], ["Ga", 0.6684, 0.8326, 0.0006], ["Ga", 0.5076, 0.9998, 0.9988], ["Ga", 0.6746, 0.3397, 0.9986], ["Ga", 0.8343, 0.6631, 0.9998], ["Ga", 0.8366, 0.1649, 0.0002], ["N", 0.1705, 0.6725, 0.0121], ["N", 0.3409, 0.0009, 0.0127], ["N", 0.1683, 0.163, 0.013], ["N", 0.3318, 0.4977, 0.0135], ["N", 0.5015, 0.8317, 0.0127], ["N", 0.5039, 0.3312, 0.0133], ["N", 0.6651, 0.6628, 0.0121], ["N", 0.8335, 0.9981, 0.0145], ["N", 0.6713, 0.1703, 0.0116], ["N", 0.8364, 0.5006, 0.0142], ["N", 0.0022, 0.8321, 0.0121], ["N", 0.0027, 0.3297, 0.0134], ["Ga", 0.1676, 0.668, 0.0519], ["Ga", 0.3347, 0.9998, 0.0523], ["Ga", 0.1666, 0.1663, 0.0525], ["Ga", 0.3329, 0.4998, 0.0525], ["Ga", 0.5003, 0.8332, 0.052], ["Ga", 0.5014, 0.3332, 0.0525], ["Ga", 0.6667, 0.6664, 0.052], ["Ga", 0.8332, 0.0, 0.0529], ["Ga", 0.6675, 0.1677, 0.0515], ["Ga", 0.8332, 0.4997, 0.0526], ["Ga", 0.0003, 0.8328, 0.0519], ["Ga", 0.0002, 0.3321, 0.0525], ["N", 0.0, 0.5, 0.0651], ["N", 0.1667, 0.8333, 0.0651], ["N", 0.0, 0.0, 0.0651], ["N", 0.1667, 0.3333, 0.0651], ["N", 0.3333, 0.6667, 0.0651], ["N", 0.3333, 0.1667, 0.0651], ["N", 0.5, 0.5, 0.0651], ["N", 0.6667, 0.8333, 0.0651], ["N", 0.5, 0.0, 0.0651], ["N", 0.6667, 0.3333, 0.0651], ["N", 0.8333, 0.6667, 0.0651], ["N", 0.8333, 0.1667, 0.0651], ["Ga", 0.0, 0.5, 0.1045], ["Ga", 0.1667, 0.8333, 0.1045], ["Ga", 0.0, 0.0, 0.1045], ["Ga", 0.1667, 0.3333, 0.1045], ["Ga", 0.3333, 0.6667, 0.1045], ["Ga", 0.3333, 0.1667, 0.1045], ["Ga", 0.5, 0.5, 0.1045], ["Ga", 0.6667, 0.8333, 0.1045], ["Ga", 0.5, 0.0, 0.1045], ["Ga", 0.6667, 0.3333, 0.1045], ["Ga", 0.8333, 0.6667, 0.1045], ["Ga", 0.8333, 0.1667, 0.1045], ["N", 0.1667, 0.6667, 0.1174], ["N", 0.3333, 1.0, 0.1174], ["N", 0.1667, 0.1667, 0.1174], ["N", 0.3333, 0.5, 0.1174], ["N", 0.5, 0.8333, 0.1174], ["N", 0.5, 0.3333, 0.1174], ["N", 0.6667, 0.6667, 0.1174], ["N", 0.8333, 1.0, 0.1174], ["N", 0.6667, 0.1667, 0.1174], ["N", 0.8333, 0.5, 0.1174], ["N", 0.0, 0.8333, 0.1174], ["N", 1.0, 0.3333, 0.1174], ["Ga", 0.1667, 0.6667, 0.1568], ["Ga", 0.3333, 1.0, 0.1568], ["Ga", 0.1667, 0.1667, 0.1568], ["Ga", 0.3333, 0.5, 0.1568], ["Ga", 0.5, 0.8333, 0.1568], ["Ga", 0.5, 0.3333, 0.1568], ["Ga", 0.6667, 0.6667, 0.1568], ["Ga", 0.8333, 1.0, 0.1568], ["Ga", 0.6667, 0.1667, 0.1568], ["Ga", 0.8333, 0.5, 0.1568], ["Ga", 0.0, 0.8333, 0.1568], ["Ga", 1.0, 0.3333, 0.1568], ["N", 0.0, 0.5, 0.1697], ["N", 0.1667, 0.8333, 0.1697], ["N", 0.0, 0.0, 0.1697], ["N", 0.1667, 0.3333, 0.1697], ["N", 0.3333, 0.6667, 0.1697], ["N", 0.3333, 0.1667, 0.1697], ["N", 0.5, 0.5, 0.1697], ["N", 0.6667, 0.8333, 0.1697], ["N", 0.5, 0.0, 0.1697], ["N", 0.6667, 0.3333, 0.1697], ["N", 0.8333, 0.6667, 0.1697], ["N", 0.8333, 0.1667, 0.1697], ["Ga", 0.0, 0.5, 0.2091], ["Ga", 0.1667, 0.8333, 0.2091], ["Ga", 0.0, 0.0, 0.2091], ["Ga", 0.1667, 0.3333, 0.2091], ["Ga", 0.3333, 0.6667, 0.2091], ["Ga", 0.3333, 0.1667, 0.2091], ["Ga", 0.5, 0.5, 0.2091], ["Ga", 0.6667, 0.8333, 0.2091], ["Ga", 0.5, 0.0, 0.2091], ["Ga", 0.6667, 0.3333, 0.2091], ["Ga", 0.8333, 0.6667, 0.2091], ["Ga", 0.8333, 0.1667, 0.2091], ["N", 0.1667, 0.6667, 0.2219], ["N", 0.3333, 1.0, 0.2219], ["N", 0.1667, 0.1667, 0.2219], ["N", 0.3333, 0.5, 0.2219], ["N", 0.5, 0.8333, 0.2219], ["N", 0.5, 0.3333, 0.2219], ["N", 0.6667, 0.6667, 0.2219], ["N", 0.8333, 1.0, 0.2219], ["N", 0.6667, 0.1667, 0.2219], ["N", 0.8333, 0.5, 0.2219], ["N", 0.0, 0.8333, 0.2219], ["N", 1.0, 0.3333, 0.2219], ["H", 0.3333, 1.0, 0.2425], ["H", 0.1667, 0.1667, 0.2425], ["H", 0.3333, 0.5, 0.2425], ["H", 0.5, 0.8333, 0.2425], ["H", 0.6667, 0.6667, 0.2425], ["H", 0.6667, 0.1667, 0.2425], ["H", 0.8333, 0.5, 0.2425], ["H", 0.0, 0.8333, 0.2425], ["H", 1.0, 0.3333, 0.2425], ["Si", 0.2544, 0.5303, 0.6165], ["O", 0.1379, 0.3109, 0.8056], ["P", 0.75, 0.5143, 0.9444], ["O", 0.0386, 0.4401, 0.8704], ["P", 0.5123, 0.9759, 0.6283], ["O", 0.0801, 0.9164, 0.7966], ["O", 0.3303, 0.4011, 0.7183], ["P", 0.9583, 0.7212, 0.6261], ["O", 0.0024, 0.4689, 0.9672], ["O", 0.8503, 0.3297, 0.6463], ["O", 0.6456, 0.7078, 0.6509], ["O", 0.9811, 0.9875, 0.6024], ["O", 0.6349, 0.0484, 0.912], ["Si", 0.0078, 0.5073, 0.9366], ["O", 0.0518, 0.3416, 0.7564], ["Si", 0.4991, 0.9723, 0.9318], ["Si", 0.7674, 0.043, 0.8997], ["O", 0.5897, 0.1336, 0.8083], ["P", 0.2545, 0.2665, 0.8149], ["O", 0.9283, 0.1455, 0.8386], ["O", 0.0228, 0.6749, 0.6889], ["O", 0.3921, 0.3927, 0.816], ["O", 0.9675, 0.9887, 0.9641], ["O", 0.6041, 0.1077, 0.6443], ["O", 0.7036, 0.8619, 0.9639], ["O", 0.9445, 0.2826, 0.7076], ["O", 0.4891, 0.9244, 0.6896], ["O", 0.5334, 0.9988, 0.963], ["O", 0.3279, 0.1742, 0.9608], ["O", 0.9524, 0.5907, 0.6376], ["O", 0.1557, 0.0218, 0.9227], ["O", 0.6265, 0.3602, 0.6458], ["P", 0.2385, 0.2071, 0.6465], ["O", 0.1858, 0.155, 0.8354], ["Si", 0.9775, 0.1917, 0.8075], ["O", 0.6084, 0.764, 0.5995], ["O", 0.6359, 0.9919, 0.7731], ["O", 0.0532, 0.5291, 0.7265], ["P", 0.2558, 0.0146, 0.9404], ["O", 0.873, 0.5164, 0.9271], ["P", 0.7679, 0.7518, 0.7559], ["O", 0.5231, 0.8545, 0.6397], ["O", 0.5264, 0.7137, 0.6962], ["P", 0.325, 0.3171, 0.9526], ["O", 0.1897, 0.3044, 0.9631], ["O", 0.2571, 0.2799, 0.6728], ["O", 0.2885, 0.6949, 0.7054], ["O", 0.1454, 0.3087, 0.894], ["O", 0.8191, 0.3281, 0.7391], ["O", 0.11, 0.8198, 0.6155], ["Si", 0.614, 0.6456, 0.6811], ["Si", 0.9671, 0.4537, 0.6285], ["O", 0.8029, 0.7812, 0.7861], ["Si", 0.5471, 0.7243, 0.629], ["O", 0.2525, 0.1803, 0.7869], ["O", 0.5036, 0.8306, 0.7359], ["O", 0.5688, 0.2582, 0.5983], ["P", 0.2138, 0.0298, 0.7794], ["P", 0.0191, 0.3407, 0.8914], ["O", 0.3345, 0.3228, 0.9218], ["O", 0.8508, 0.0212, 0.642], ["O", 0.6895, 0.3779, 0.9625], ["O", 0.9492, 0.0527, 0.7907], ["P", 0.838, 0.9925, 0.9543], ["P", 0.3076, 0.4154, 0.8991], ["O", 0.7387, 0.9476, 0.8729], ["O", 0.513, 0.4795, 0.6814], ["O", 0.9418, 0.7942, 0.6511], ["P", 0.4513, 0.7962, 0.7043], ["O", 0.3899, 0.0334, 0.9262], ["Si", 0.0663, 0.8861, 0.7318], ["O", 0.8676, 0.8854, 0.8331], ["P", 0.9501, 0.0856, 0.62], ["P", 0.6868, 0.0868, 0.8022], ["O", 0.4226, 0.8115, 0.922], ["Si", 0.3091, 0.6606, 0.9335], ["Si", 0.8068, 0.9857, 0.8433], ["O", 0.3712, 0.284, 0.629], ["O", 0.6432, 0.626, 0.7475], ["O", 0.3148, 0.5367, 0.9162], ["O", 0.2235, 0.3968, 0.5988], ["O", 0.268, 0.0633, 0.5958], ["O", 0.9333, 0.4377, 0.5972], ["O", 0.1537, 0.8038, 0.7316], ["O", 0.9227, 0.178, 0.6003], ["O", 0.8354, 0.9898, 0.9231], ["O", 0.2127, 0.9064, 0.9629], ["Si", 0.5377, 0.3542, 0.6186], ["O", 0.6944, 0.2439, 0.6887], ["O", 0.7719, 0.6878, 0.6916], ["Si", 0.9335, 0.9114, 0.8031], ["O", 0.1559, 0.6432, 0.9288], ["O", 0.5493, 0.9953, 0.5989], ["O", 0.3597, 0.9434, 0.6324], ["O", 0.8864, 0.1937, 0.8888], ["O", 0.5619, 0.4888, 0.6018], ["O", 0.6877, 0.9715, 0.8205], ["Si", 0.6918, 0.2656, 0.6565], ["Si", 0.7754, 0.2223, 0.7129], ["O", 0.6492, 0.5207, 0.9264], ["O", 0.8574, 0.6889, 0.6034], ["O", 0.705, 0.0619, 0.7245], ["O", 0.142, 0.0214, 0.7503], ["O", 0.3203, 0.9901, 0.7777], ["O", 0.757, 0.891, 0.7451], ["O", 0.0042, 0.3757, 0.9211], ["O", 0.399, 0.4494, 0.8763], ["O", 0.122, 0.4893, 0.6366], ["O", 0.908, 0.7779, 0.7434], ["P", 0.9829, 0.3733, 0.7352], ["O", 0.3415, 0.6445, 0.9641], ["Si", 0.1328, 0.6789, 0.7121], ["Si", 0.9369, 0.7609, 0.684], ["Si", 0.2403, 0.9777, 0.6223], ["O", 0.4298, 0.24, 0.7001], ["O", 0.4521, 0.4359, 0.9655], ["O", 0.8324, 0.6435, 0.9636], ["O", 0.2817, 0.6633, 0.5982], ["P", 0.6517, 0.9451, 0.7456], ["O", 0.841, 0.2031, 0.7958], ["P", 0.3929, 0.3502, 0.6988], ["O", 0.1077, 0.1955, 0.6327], ["O", 0.21, 0.0523, 0.648], ["O", 0.8445, 0.129, 0.9636], ["O", 0.3965, 0.5844, 0.6338], ["O", 0.0289, 0.9048, 0.7008]]}, "structure_after_r2scan": {"lattice_angstrom": [[9.567, 5.524, 0.0], [-9.567, 5.524, 0.0], [0.0, 0.0, 49.691]], "sites_fractional": [["Ga", 0.9931, 0.4935, 0.5638], ["Ga", 0.1724, 0.8444, 0.5626], ["Ga", 0.998, 0.998, 0.5649], ["Ga", 0.1723, 0.3387, 0.5643], ["Ga", 0.3273, 0.6662, 0.5641], ["Ga", 0.3433, 0.1611, 0.565], ["Ga", 0.5049, 0.4988, 0.5659], ["Ga", 0.6569, 0.8217, 0.5662], ["Ga", 0.5044, 0.9975, 0.5627], ["Ga", 0.6532, 0.3249, 0.5629], ["Ga", 0.8346, 0.6665, 0.5649], ["Ga", 0.8423, 0.1666, 0.5653], ["N", 0.1578, 0.6676, 0.5516], ["N", 0.3431, 0.0008, 0.5494], ["N", 0.1712, 0.166, 0.554], ["N", 0.3412, 0.5052, 0.5519], ["N", 0.4973, 0.8287, 0.5512], ["N", 0.4962, 0.3342, 0.5493], ["N", 0.6696, 0.6645, 0.5522], ["N", 0.8266, 0.9924, 0.5525], ["N", 0.6733, 0.1674, 0.5529], ["N", 0.8247, 0.4959, 0.5522], ["N", 0.9995, 0.8332, 0.5519], ["N", 0.0029, 0.3324, 0.5508], ["Ga", 0.1655, 0.6668, 0.5123], ["Ga", 0.3349, 0.0008, 0.5111], ["Ga", 0.168, 0.1671, 0.5133], ["Ga", 0.3354, 0.5009, 0.5127], ["Ga", 0.4999, 0.8322, 0.5122], ["Ga", 0.4991, 0.3341, 0.5114], ["Ga", 0.6667, 0.6661, 0.5129], ["Ga", 0.8315, 0.9983, 0.513], ["Ga", 0.6683, 0.167, 0.5126], ["Ga", 0.832, 0.5, 0.5125], ["Ga", 0.9993, 0.8331, 0.5123], ["Ga", 0.0004, 0.3329, 0.5121], ["N", 0.0, 0.5, 0.4995], ["N", 0.1667, 0.8333, 0.4995], ["N", 0.0, 0.0, 0.4995], ["N", 0.1667, 0.3333, 0.4995], ["N", 0.3333, 0.6667, 0.4995], ["N", 0.3333, 0.1667, 0.4995], ["N", 0.5, 0.5, 0.4995], ["N", 0.6667, 0.8333, 0.4995], ["N", 0.5, 0.0, 0.4995], ["N", 0.6667, 0.3333, 0.4995], ["N", 0.8333, 0.6667, 0.4995], ["N", 0.8333, 0.1667, 0.4995], ["Ga", 0.0, 0.5, 0.4601], ["Ga", 0.1667, 0.8333, 0.4601], ["Ga", 0.0, 0.0, 0.4601], ["Ga", 0.1667, 0.3333, 0.4601], ["Ga", 0.3333, 0.6667, 0.4601], ["Ga", 0.3333, 0.1667, 0.4601], ["Ga", 0.5, 0.5, 0.4601], ["Ga", 0.6667, 0.8333, 0.4601], ["Ga", 0.5, 0.0, 0.4601], ["Ga", 0.6667, 0.3333, 0.4601], ["Ga", 0.8333, 0.6667, 0.4601], ["Ga", 0.8333, 0.1667, 0.4601], ["N", 0.1667, 0.6667, 0.4472], ["N", 0.3333, 1.0, 0.4472], ["N", 0.1667, 0.1667, 0.4472], ["N", 0.3333, 0.5, 0.4472], ["N", 0.5, 0.8333, 0.4472], ["N", 0.5, 0.3333, 0.4472], ["N", 0.6667, 0.6667, 0.4472], ["N", 0.8333, 1.0, 0.4472], ["N", 0.6667, 0.1667, 0.4472], ["N", 0.8333, 0.5, 0.4472], ["N", 0.0, 0.8333, 0.4472], ["N", 1.0, 0.3333, 0.4472], ["Ga", 0.1667, 0.6667, 0.4078], ["Ga", 0.3333, 1.0, 0.4078], ["Ga", 0.1667, 0.1667, 0.4078], ["Ga", 0.3333, 0.5, 0.4078], ["Ga", 0.5, 0.8333, 0.4078], ["Ga", 0.5, 0.3333, 0.4078], ["Ga", 0.6667, 0.6667, 0.4078], ["Ga", 0.8333, 1.0, 0.4078], ["Ga", 0.6667, 0.1667, 0.4078], ["Ga", 0.8333, 0.5, 0.4078], ["Ga", 0.0, 0.8333, 0.4078], ["Ga", 1.0, 0.3333, 0.4078], ["N", 0.0, 0.5, 0.395], ["N", 0.1667, 0.8333, 0.395], ["N", 0.0, 0.0, 0.395], ["N", 0.1667, 0.3333, 0.395], ["N", 0.3333, 0.6667, 0.395], ["N", 0.3333, 0.1667, 0.395], ["N", 0.5, 0.5, 0.395], ["N", 0.6667, 0.8333, 0.395], ["N", 0.5, 0.0, 0.395], ["N", 0.6667, 0.3333, 0.395], ["N", 0.8333, 0.6667, 0.395], ["N", 0.8333, 0.1667, 0.395], ["Ga", 0.0, 0.5, 0.3556], ["Ga", 0.1667, 0.8333, 0.3556], ["Ga", 0.0, 0.0, 0.3556], ["Ga", 0.1667, 0.3333, 0.3556], ["Ga", 0.3333, 0.6667, 0.3556], ["Ga", 0.3333, 0.1667, 0.3556], ["Ga", 0.5, 0.5, 0.3556], ["Ga", 0.6667, 0.8333, 0.3556], ["Ga", 0.5, 0.0, 0.3556], ["Ga", 0.6667, 0.3333, 0.3556], ["Ga", 0.8333, 0.6667, 0.3556], ["Ga", 0.8333, 0.1667, 0.3556], ["N", 0.1667, 0.6667, 0.3427], ["N", 0.3333, 1.0, 0.3427], ["N", 0.1667, 0.1667, 0.3427], ["N", 0.3333, 0.5, 0.3427], ["N", 0.5, 0.8333, 0.3427], ["N", 0.5, 0.3333, 0.3427], ["N", 0.6667, 0.6667, 0.3427], ["N", 0.8333, 1.0, 0.3427], ["N", 0.6667, 0.1667, 0.3427], ["N", 0.8333, 0.5, 0.3427], ["N", 0.0, 0.8333, 0.3427], ["N", 1.0, 0.3333, 0.3427], ["H", 0.3333, 1.0, 0.3222], ["H", 0.1667, 0.1667, 0.3222], ["H", 0.3333, 0.5, 0.3222], ["H", 0.5, 0.8333, 0.3222], ["H", 0.6667, 0.6667, 0.3222], ["H", 0.6667, 0.1667, 0.3222], ["H", 0.8333, 0.5, 0.3222], ["H", 0.0, 0.8333, 0.3222], ["H", 1.0, 0.3333, 0.3222], ["Ga", 0.0008, 0.5023, 0.0021], ["Ga", 0.1702, 0.8424, 0.9992], ["Ga", 0.9951, 0.9984, 0.0006], ["Ga", 0.1657, 0.3334, 0.0005], ["Ga", 0.3327, 0.6677, 0.9997], ["Ga", 0.3351, 0.1673, 0.0017], ["Ga", 0.4948, 0.4968, 0.0013], ["Ga", 0.6658, 0.8339, 0.0011], ["Ga", 0.5048, 0.0018, 0.9997], ["Ga", 0.6728, 0.3408, 0.9986], ["Ga", 0.8316, 0.6637, 0.9997], ["Ga", 0.8342, 0.1663, 0.0003], ["N", 0.1691, 0.675, 0.0123], ["N", 0.3381, 0.0036, 0.013], ["N", 0.1659, 0.1643, 0.0128], ["N", 0.3302, 0.5001, 0.0136], ["N", 0.4995, 0.8335, 0.0131], ["N", 0.5019, 0.3327, 0.013], ["N", 0.6632, 0.6643, 0.0124], ["N", 0.832, 1.0, 0.0147], ["N", 0.67, 0.1722, 0.012], ["N", 0.8346, 0.502, 0.0142], ["N", 0.9995, 0.8333, 0.012], ["N", 0.0009, 0.3318, 0.0132], ["Ga", 0.1675, 0.6685, 0.0518], ["Ga", 0.3342, 0.0002, 0.0523], ["Ga", 0.1662, 0.1662, 0.0523], ["Ga", 0.3327, 0.5002, 0.0524], ["Ga", 0.4999, 0.8333, 0.0521], ["Ga", 0.5011, 0.3332, 0.0523], ["Ga", 0.6664, 0.6665, 0.052], ["Ga", 0.8332, 0.0002, 0.0529], ["Ga", 0.6674, 0.1681, 0.0515], ["Ga", 0.8329, 0.5, 0.0526], ["Ga", 0.9999, 0.8329, 0.0517], ["Ga", 1.0, 0.3324, 0.0523], ["N", 0.0, 0.5, 0.0651], ["N", 0.1667, 0.8333, 0.0651], ["N", 0.0, 0.0, 0.0651], ["N", 0.1667, 0.3333, 0.0651], ["N", 0.3333, 0.6667, 0.0651], ["N", 0.3333, 0.1667, 0.0651], ["N", 0.5, 0.5, 0.0651], ["N", 0.6667, 0.8333, 0.0651], ["N", 0.5, 0.0, 0.0651], ["N", 0.6667, 0.3333, 0.0651], ["N", 0.8333, 0.6667, 0.0651], ["N", 0.8333, 0.1667, 0.0651], ["Ga", 0.0, 0.5, 0.1045], ["Ga", 0.1667, 0.8333, 0.1045], ["Ga", 0.0, 0.0, 0.1045], ["Ga", 0.1667, 0.3333, 0.1045], ["Ga", 0.3333, 0.6667, 0.1045], ["Ga", 0.3333, 0.1667, 0.1045], ["Ga", 0.5, 0.5, 0.1045], ["Ga", 0.6667, 0.8333, 0.1045], ["Ga", 0.5, 0.0, 0.1045], ["Ga", 0.6667, 0.3333, 0.1045], ["Ga", 0.8333, 0.6667, 0.1045], ["Ga", 0.8333, 0.1667, 0.1045], ["N", 0.1667, 0.6667, 0.1174], ["N", 0.3333, 1.0, 0.1174], ["N", 0.1667, 0.1667, 0.1174], ["N", 0.3333, 0.5, 0.1174], ["N", 0.5, 0.8333, 0.1174], ["N", 0.5, 0.3333, 0.1174], ["N", 0.6667, 0.6667, 0.1174], ["N", 0.8333, 1.0, 0.1174], ["N", 0.6667, 0.1667, 0.1174], ["N", 0.8333, 0.5, 0.1174], ["N", 0.0, 0.8333, 0.1174], ["N", 1.0, 0.3333, 0.1174], ["Ga", 0.1667, 0.6667, 0.1568], ["Ga", 0.3333, 1.0, 0.1568], ["Ga", 0.1667, 0.1667, 0.1568], ["Ga", 0.3333, 0.5, 0.1568], ["Ga", 0.5, 0.8333, 0.1568], ["Ga", 0.5, 0.3333, 0.1568], ["Ga", 0.6667, 0.6667, 0.1568], ["Ga", 0.8333, 1.0, 0.1568], ["Ga", 0.6667, 0.1667, 0.1568], ["Ga", 0.8333, 0.5, 0.1568], ["Ga", 0.0, 0.8333, 0.1568], ["Ga", 1.0, 0.3333, 0.1568], ["N", 0.0, 0.5, 0.1697], ["N", 0.1667, 0.8333, 0.1697], ["N", 0.0, 0.0, 0.1697], ["N", 0.1667, 0.3333, 0.1697], ["N", 0.3333, 0.6667, 0.1697], ["N", 0.3333, 0.1667, 0.1697], ["N", 0.5, 0.5, 0.1697], ["N", 0.6667, 0.8333, 0.1697], ["N", 0.5, 0.0, 0.1697], ["N", 0.6667, 0.3333, 0.1697], ["N", 0.8333, 0.6667, 0.1697], ["N", 0.8333, 0.1667, 0.1697], ["Ga", 0.0, 0.5, 0.2091], ["Ga", 0.1667, 0.8333, 0.2091], ["Ga", 0.0, 0.0, 0.2091], ["Ga", 0.1667, 0.3333, 0.2091], ["Ga", 0.3333, 0.6667, 0.2091], ["Ga", 0.3333, 0.1667, 0.2091], ["Ga", 0.5, 0.5, 0.2091], ["Ga", 0.6667, 0.8333, 0.2091], ["Ga", 0.5, 0.0, 0.2091], ["Ga", 0.6667, 0.3333, 0.2091], ["Ga", 0.8333, 0.6667, 0.2091], ["Ga", 0.8333, 0.1667, 0.2091], ["N", 0.1667, 0.6667, 0.2219], ["N", 0.3333, 1.0, 0.2219], ["N", 0.1667, 0.1667, 0.2219], ["N", 0.3333, 0.5, 0.2219], ["N", 0.5, 0.8333, 0.2219], ["N", 0.5, 0.3333, 0.2219], ["N", 0.6667, 0.6667, 0.2219], ["N", 0.8333, 1.0, 0.2219], ["N", 0.6667, 0.1667, 0.2219], ["N", 0.8333, 0.5, 0.2219], ["N", 0.0, 0.8333, 0.2219], ["N", 1.0, 0.3333, 0.2219], ["H", 0.3333, 1.0, 0.2425], ["H", 0.1667, 0.1667, 0.2425], ["H", 0.3333, 0.5, 0.2425], ["H", 0.5, 0.8333, 0.2425], ["H", 0.6667, 0.6667, 0.2425], ["H", 0.6667, 0.1667, 0.2425], ["H", 0.8333, 0.5, 0.2425], ["H", 0.0, 0.8333, 0.2425], ["H", 1.0, 0.3333, 0.2425], ["Si", 0.2305, 0.5217, 0.617], ["O", 0.0858, 0.3048, 0.8071], ["P", 0.7428, 0.5142, 0.9442], ["O", 0.019, 0.4405, 0.8706], ["P", 0.4887, 0.9548, 0.6289], ["O", 0.0217, 0.9071, 0.7976], ["O", 0.3202, 0.3127, 0.72], ["P", 0.9225, 0.6891, 0.6297], ["O", 0.0013, 0.4811, 0.967], ["O", 0.828, 0.3004, 0.6451], ["O", 0.6122, 0.6861, 0.6532], ["O", 0.9623, 0.9774, 0.6016], ["O", 0.633, 0.069, 0.9146], ["Si", 0.0057, 0.5167, 0.9362], ["O", 0.9962, 0.3201, 0.7602], ["Si", 0.492, 0.9831, 0.9325], ["Si", 0.755, 0.0506, 0.9009], ["O", 0.5269, 0.1184, 0.8036], ["P", 0.2016, 0.258, 0.8157], ["O", 0.8756, 0.1418, 0.8388], ["O", 0.9788, 0.6504, 0.6912], ["O", 0.3395, 0.3825, 0.8163], ["O", 0.9564, 0.9869, 0.9639], ["O", 0.5918, 0.0816, 0.6449], ["O", 0.6928, 0.8626, 0.9644], ["O", 0.9115, 0.268, 0.7103], ["O", 0.4611, 0.8969, 0.6881], ["O", 0.5203, 0.0053, 0.9639], ["O", 0.3202, 0.1798, 0.9605], ["O", 0.8897, 0.5458, 0.64], ["O", 0.1449, 0.0257, 0.9229], ["O", 0.5991, 0.3245, 0.6405], ["P", 0.2021, 0.1802, 0.6453], ["O", 0.1335, 0.1463, 0.8362], ["Si", 0.925, 0.1876, 0.8077], ["O", 0.5916, 0.7446, 0.5999], ["O", 0.5983, 0.973, 0.7735], ["O", 0.0242, 0.5151, 0.7296], ["P", 0.2461, 0.0198, 0.9404], ["O", 0.8697, 0.5247, 0.9272], ["P", 0.7188, 0.7377, 0.7563], ["O", 0.4934, 0.8289, 0.6392], ["O", 0.4716, 0.6732, 0.6976], ["P", 0.3189, 0.3236, 0.9524], ["O", 0.1842, 0.3112, 0.9632], ["O", 0.224, 0.251, 0.6722], ["O", 0.2484, 0.6846, 0.7064], ["O", 0.1443, 0.3228, 0.8929], ["O", 0.7786, 0.3205, 0.7387], ["O", 0.0842, 0.7701, 0.6271], ["Si", 0.5694, 0.6148, 0.6827], ["Si", 0.9414, 0.4357, 0.6291], ["O", 0.7476, 0.7748, 0.7862], ["Si", 0.5243, 0.7034, 0.6292], ["O", 0.1927, 0.1688, 0.7871], ["O", 0.4644, 0.8145, 0.7358], ["O", 0.4891, 0.212, 0.5938], ["P", 0.1561, 0.0191, 0.7804], ["P", 0.0121, 0.3457, 0.8915], ["O", 0.3266, 0.3305, 0.9217], ["O", 0.8196, 0.9888, 0.641], ["O", 0.6879, 0.3785, 0.9625], ["O", 0.8922, 0.0459, 0.7911], ["P", 0.8269, 0.9914, 0.9542], ["P", 0.3051, 0.427, 0.8987], ["O", 0.7011, 0.9527, 0.8744], ["O", 0.474, 0.4484, 0.6802], ["O", 0.8891, 0.7581, 0.6532], ["P", 0.4126, 0.7723, 0.7045], ["O", 0.3803, 0.0395, 0.9264], ["Si", 0.0154, 0.8655, 0.7335], ["O", 0.8089, 0.8789, 0.8333], ["P", 0.9192, 0.0643, 0.6196], ["P", 0.6318, 0.0784, 0.8019], ["O", 0.4213, 0.8233, 0.9223], ["Si", 0.3064, 0.6711, 0.9333], ["Si", 0.7546, 0.9832, 0.8437], ["O", 0.3311, 0.2568, 0.6267], ["O", 0.5919, 0.6136, 0.7481], ["O", 0.312, 0.5478, 0.916], ["O", 0.1864, 0.3851, 0.5993], ["O", 0.2121, 0.9705, 0.5935], ["O", 0.9206, 0.4313, 0.5974], ["O", 0.1068, 0.7868, 0.7335], ["O", 0.887, 0.1581, 0.6015], ["O", 0.8178, 0.9856, 0.9232], ["O", 0.2034, 0.9136, 0.9633], ["Si", 0.4968, 0.3223, 0.6168], ["O", 0.6734, 0.2379, 0.6875], ["O", 0.7244, 0.6553, 0.6946], ["Si", 0.8767, 0.9045, 0.8036], ["O", 0.1531, 0.6543, 0.9286], ["O", 0.52, 0.9771, 0.5994], ["O", 0.3434, 0.9354, 0.6358], ["O", 0.8865, 0.1939, 0.8907], ["O", 0.5412, 0.4663, 0.6015], ["O", 0.6297, 0.9713, 0.8228], ["Si", 0.669, 0.2419, 0.6552], ["Si", 0.742, 0.2116, 0.7133], ["O", 0.6378, 0.5133, 0.9264], ["O", 0.8523, 0.6832, 0.6036], ["O", 0.6613, 0.0519, 0.725], ["O", 0.0839, 0.0046, 0.7508], ["O", 0.2606, 0.9767, 0.779], ["O", 0.7176, 0.879, 0.7432], ["O", 0.0025, 0.3842, 0.9213], ["O", 0.4014, 0.462, 0.8768], ["O", 0.1013, 0.4903, 0.6376], ["O", 0.8583, 0.7546, 0.7453], ["P", 0.941, 0.3588, 0.7376], ["O", 0.3362, 0.653, 0.9639], ["Si", 0.0923, 0.663, 0.7145], ["Si", 0.8884, 0.7319, 0.6863], ["Si", 0.2055, 0.9329, 0.6246], ["O", 0.4123, 0.1981, 0.6845], ["O", 0.4459, 0.4406, 0.9656], ["O", 0.8182, 0.6438, 0.9636], ["O", 0.2698, 0.6593, 0.5989], ["P", 0.6119, 0.9323, 0.7455], ["O", 0.7853, 0.1978, 0.7969], ["P", 0.3694, 0.2979, 0.6938], ["O", 0.073, 0.178, 0.6331], ["O", 0.1705, 0.0255, 0.6457], ["O", 0.8361, 0.129, 0.9637], ["O", 0.3729, 0.5622, 0.6331], ["O", 0.9778, 0.8791, 0.7021]]}, "definitions": "The barrier for holes is the channel's valence edge less the insulator's, and that for electrons is the insulator's conduction edge less the channel's. By our own rule, the glass's valence edge passes over one filled level for every 20 anions, which in oxides usually puts it 0.2 to 0.7 eV under the highest, and with nitrogen can put it further. Its conduction edge passes over up to as many empty levels that are spread over fewer than ten atoms.", "run_times": ["r²SCAN and HSE06 on the channel's crystal (4 atoms): 11 s on 16 vCPUs (Intel Xeon).", "melt, quench and vibrations of the glass with PET-MAD, 6 runs (117 atoms): 1,514 to 3,008 s each on 4 vCPUs (AMD EPYC, Intel Xeon).", "r²SCAN relaxation of the glass in the DFT code, 6 runs (117 atoms): 183 to 1,057 s each on 16 vCPUs (AMD EPYC).", "levels of the glass in the DFT code, once with HSE06 and twice with dielectric-dependent PBE0, 6 runs (117 atoms): 254 to 480 s each on 16 vCPUs (AMD EPYC).", "melt and quench of the insulator on the channel with PET-MAD, 10 runs (294 atoms): 775 to 1,729 s each on 16 vCPUs (AMD EPYC, Intel Xeon).", "r²SCAN relaxation of the stack in the DFT code, 10 runs (384 atoms): 437 to 1,149 s each on 16 vCPUs (AMD EPYC, Intel Xeon)."]}